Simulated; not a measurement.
{"material": "amorphous SiO₂/largely crystalline HfO₂ with an oxide layer of 75% Lu and 25% Sr", "family": "dipole layers between amorphous silica and largely crystalline hafnia", "design": {"dopant": "Lu", "codopant": "Sr", "share": 25}, "added_cations_1e14_per_cm2": {"Lu": 5.44, "Sr": 1.81}, "method": "Learned potentials made this structure. NEP89 quenched the two films, and PET-MAD relaxed them, and then, with every mass set to 25 u, melted the middle of the stack at 5000 K, held it at 3200 K for 4.5 ps, cooled it to 1400 K in 9 ps and then to 100 K, and relaxed it. r²SCAN at 500 eV (PAW, Γ point, dipole correction) then relaxed it for up to 12 steps, towards 0.12 eV/Å. Atoms tagged 0 stayed where the potentials put them, and those tagged 2 moved as one body. The undoped stacks' and crystalline oxides' values were calculated beforehand in the DFT code, with the same PAW files. A threshold shift is the vacuum step of a blank, which is the same stack with a layer of HfO₂, less this stack's.", "check_against_measurements": "This method missed its check: for six elements, differences between mean shifts were 0.32 V off, where 0.25 was allowed and predicting no change gives 0.44. That supports a large change's direction, and not its size. The other quantities are unchecked. No measured shift was compared for Lu. Measured with Sr alone, in other stacks: the most negative of five caps of unknown dose (Kirsch et al., Applied Physics Letters, 2008), whose shifts were 0.25 to 0.6 V in size (Sivasubramani et al., VLSI Symposium 2007).", "limits": "There is no silicon channel, gate metal or fixed charge, and the layer was put at the interface by hand. The potentials have no explicit long-range electrostatics. PET-MAD's energies favour large dipoles more than r²SCAN's do, so it probably exaggerates differences between layers. The slab's free faces can set its gap. The melt's height is fixed by an assumed volume for each oxide, which the added thickness mostly repeats.", "note": "This is one small glass. Its step scatters from glass to glass by 0.6 to 1.2 V, depending on the layer, so only the mean of many is a prediction. A state's shares are as the DFT code divides it among the atoms, and another division would give other shares.", "zero_of_the_shifts": "The blank only adds HfO₂ to HfO₂, which should shift nothing, yet its vacuum step lies 0.26 ± 0.05 V from that of the stack with no layer, for an unknown cause. So the zero of these shifts is unsure by about that much, and those from the blank were mostly more negative than the measured ones.", "threshold_shift_of_all_cells_V": {"mean": -0.418, "standard_error": 0.079, "cells": 126, "mean_from_the_stack_with_no_layer": -0.154}, "r2SCAN": {"vacuum_step_hafnia_less_silica_eV": -1.016, "slab_gap_eV": 3.946, "highest_filled_state_shares": {"O": 0.89, "Si": 0.0, "Hf": 0.03, "Lu": 0.07, "Sr": 0.01}, "lowest_empty_state_shares": {"O": 0.42, "Si": 0.0, "Hf": 0.58, "Lu": 0.0, "Sr": 0.0}, "threshold_shift_V": 0.017, "largest_force_left_eV_per_angstrom": 0.319, "dopants": {"Lu": {"effective_coordination_number": 5.13, "oxygen_bond_angstrom": 2.198, "share_of_its_oxygens_on_Si": 0.48, "share_of_its_oxygens_on_Hf": 0.52}, "Sr": {"effective_coordination_number": 5.13, "oxygen_bond_angstrom": 2.527, "share_of_its_oxygens_on_Si": 0.56, "share_of_its_oxygens_on_Hf": 0.44}}, "Si_O_Si_bridges": 43, "oxygens_on_one_Si": 10, "O_O_bonds": 0}, "structure_from_the_learned_potentials": {"cell_angstrom": [10.5, 10.5, 29.0], "elements": "O O Si Si Si Si O Si O O O Si O O O O O O O O Si Si Si Si O O O O O O O Si O O O O O O Si O Si O O O Si Si Si Si O O Si Si Si O O O Si O O O O O O Si Si Si O O O O O O Hf O O O Hf O Hf O O Hf Hf O Hf O O O O Hf O Hf Hf O O O O O O O O O O O O O O O O Hf O O Hf Hf O Hf O O O O Hf Hf Hf O Hf Hf Hf Hf O O O O O O Hf O O O O Hf Hf O O Hf O O O O Lu Lu O Lu Sr O O Lu Lu Sr O O O O Lu", "tags": "0100001111100111010100100100001000100110110110111110111110110001001100001121112222212221222111221122212121111112122221121212122112112221121121211111111111111111111", "positions_angstrom": [[1.488, 1.186, 6.956], [3.624, 1.396, 10.005], [5.208, 3.607, 6.3], [2.001, 6.512, 8.521], [0.108, 1.765, 7.65], [2.524, 10.424, 6.73], [0.54, 5.359, 13.407], [9.151, 0.784, 11.8], [4.123, 3.416, 11.584], [3.157, 1.401, 12.662], [0.024, 0.63, 15.103], [10.142, 4.735, 7.95], [2.964, 9.984, 8.249], [9.838, 8.64, 10.17], [4.429, 9.356, 10.097], [7.984, 0.396, 12.879], [0.076, 7.246, 5.156], [10.324, 10.205, 12.176], [6.92, 10.474, 6.169], [5.784, 9.545, 13.314], [5.449, 0.636, 6.502], [6.545, 5.991, 6.442], [4.225, 5.023, 11.506], [3.738, 6.014, 6.165], [5.057, 3.62, 7.916], [6.712, 4.128, 10.052], [7.717, 6.801, 5.686], [5.443, 2.107, 5.823], [2.614, 6.814, 5.332], [1.752, 9.341, 5.798], [2.472, 7.251, 9.868], [5.653, 4.68, 8.98], [9.348, 0.839, 7.141], [1.266, 7.563, 7.525], [7.41, 8.91, 11.14], [9.539, 5.99, 7.13], [3.376, 6.123, 7.75], [3.583, 7.975, 12.159], [1.705, 6.417, 13.014], [9.103, 8.836, 6.271], [3.597, 1.33, 14.249], [0.285, 1.684, 9.24], [10.342, 3.314, 7.17], [7.347, 3.355, 12.469], [7.069, 4.652, 11.579], [9.23, 7.217, 6.086], [3.08, 2.249, 11.274], [7.238, 9.349, 12.734], [4.461, 5.333, 9.919], [9.751, 4.043, 9.526], [0.094, 2.872, 10.334], [4.172, 0.146, 9.128], [3.176, 8.492, 10.718], [8.198, 5.768, 11.64], [0.693, 7.593, 12.27], [1.876, 9.491, 10.833], [0.452, 8.956, 11.345], [7.96, 9.428, 8.366], [1.62, 2.976, 10.975], [8.6, 0.496, 10.309], [6.523, 4.466, 5.874], [3.907, 4.44, 5.737], [3.986, 0.092, 5.983], [8.398, 9.422, 9.934], [1.427, 7.761, 5.908], [8.323, 10.082, 6.939], [5.636, 5.341, 12.255], [2.858, 5.564, 12.211], [5.176, 6.732, 5.975], [1.083, 5.178, 8.561], [6.45, 5.825, 8.092], [5.37, 0.556, 8.122], [7.381, 5.638, 19.543], [2.296, 7.066, 14.424], [7.418, 4.36, 22.021], [1.939, 8.14, 19.657], [1.657, 0.358, 16.009], [9.278, 5.768, 20.235], [7.419, 8.141, 23.4], [0.424, 6.894, 21.819], [3.919, 4.366, 22.031], [5.669, 5.476, 22.304], [3.917, 8.144, 23.406], [0.934, 0.614, 17.914], [5.669, 0.232, 22.313], [0.419, 4.365, 22.03], [9.168, 1.595, 23.793], [1.955, 3.053, 19.804], [2.168, 1.6, 23.8], [3.918, 2.896, 23.424], [5.669, 1.597, 23.79], [0.01, 7.398, 19.793], [6.969, 8.962, 18.984], [10.461, 3.346, 18.154], [2.169, 9.292, 23.837], [2.168, 4.044, 23.844], [5.251, 6.954, 15.378], [3.572, 3.758, 17.94], [9.165, 4.04, 23.842], [0.421, 9.619, 22.02], [3.911, 1.646, 21.837], [4.377, 8.962, 19.004], [2.167, 6.849, 23.784], [5.011, 1.878, 14.865], [7.417, 1.642, 21.835], [8.471, 2.728, 15.366], [5.715, 3.951, 16.379], [6.106, 7.239, 19.325], [7.8, 5.774, 17.626], [1.09, 7.052, 16.22], [2.027, 0.38, 20.216], [3.907, 6.895, 21.82], [0.514, 1.673, 19.534], [0.42, 8.142, 23.405], [5.671, 9.288, 23.832], [2.169, 0.238, 22.318], [7.419, 9.615, 22.014], [3.418, 6.464, 17.827], [1.837, 8.889, 16.806], [3.917, 9.619, 22.021], [7.256, 1.73, 19.624], [0.418, 2.895, 23.425], [2.658, 9.817, 18.638], [9.17, 6.845, 23.772], [3.886, 3.545, 20.024], [9.169, 5.476, 22.304], [2.168, 5.482, 22.309], [3.938, 7.078, 19.589], [5.231, 2.331, 19.305], [5.672, 4.042, 23.843], [3.579, 0.744, 17.363], [5.356, 5.113, 20.188], [5.667, 6.848, 23.771], [0.42, 1.647, 21.838], [7.418, 2.893, 23.421], [2.505, 5.446, 20.106], [9.133, 0.974, 19.975], [9.167, 9.285, 23.83], [1.786, 5.06, 16.287], [4.983, 2.209, 17.214], [9.17, 0.232, 22.314], [7.242, 8.984, 17.069], [7.417, 6.888, 21.817], [1.594, 4.603, 18.278], [9.806, 2.286, 11.698], [0.48, 6.369, 18.137], [8.037, 8.35, 13.749], [2.396, 2.102, 15.081], [4.078, 5.376, 16.232], [4.232, 8.404, 14.088], [9.824, 7.236, 15.537], [7.401, 7.099, 15.884], [8.235, 0.237, 15.551], [6.266, 0.03, 20.05], [3.253, 10.265, 14.673], [6.795, 3.557, 14.427], [8.45, 3.722, 17.234], [0.229, 2.988, 14.17], [7.862, 5.401, 14.654], [7.693, 3.667, 19.269], [7.007, 1.627, 17.564], [8.88, 8.45, 19.475], [9.145, 6.478, 13.334]]}, "structure_after_r2SCAN": {"cell_angstrom": [10.5, 10.5, 29.0], "elements": "O O Si Si Si Si O Si O O O Si O O O O O O O O Si Si Si Si O O O O O O O Si O O O O O O Si O Si O O O Si Si Si Si O O Si Si Si O O O Si O O O O O O Si Si Si O O O O O O Hf O O O Hf O Hf O O Hf Hf O Hf O O O O Hf O Hf Hf O O O O O O O O O O O O O O O O Hf O O Hf Hf O Hf O O O O Hf Hf Hf O Hf Hf Hf Hf O O O O O O Hf O O O O Hf Hf O O Hf O O O O Lu Lu O Lu Sr O O Lu Lu Sr O O O O Lu", "tags": "0100001111100111010100100100001000100110110110111110111110110001001100001121112222212221222111221122212121111112122221121212122112112221121121211111111111111111111", "positions_angstrom": [[1.488, 1.186, 6.956], [3.598, 1.478, 9.851], [5.208, 3.607, 6.3], [2.001, 6.512, 8.521], [0.108, 1.765, 7.65], [2.524, 10.424, 6.73], [0.511, 5.603, 13.146], [9.067, 0.903, 11.768], [4.091, 3.427, 11.518], [2.975, 1.397, 12.405], [-0.439, 1.121, 14.732], [10.142, 4.735, 7.95], [2.964, 9.984, 8.249], [9.694, 8.715, 10.199], [4.334, 9.395, 10.172], [7.812, 0.526, 12.752], [0.076, 7.246, 5.156], [10.238, 10.338, 12.153], [6.92, 10.474, 6.169], [5.511, 9.773, 13.108], [5.449, 0.636, 6.502], [6.545, 5.991, 6.442], [4.244, 5.03, 11.512], [3.738, 6.014, 6.165], [5.057, 3.62, 7.916], [6.715, 4.11, 10.056], [7.717, 6.801, 5.686], [5.443, 2.107, 5.823], [2.614, 6.814, 5.332], [1.752, 9.341, 5.798], [2.433, 7.26, 9.869], [5.653, 4.68, 8.98], [9.348, 0.839, 7.141], [1.266, 7.563, 7.525], [7.172, 9.079, 11.004], [9.539, 5.99, 7.13], [3.376, 6.123, 7.75], [3.171, 8.066, 12.182], [1.741, 6.656, 12.866], [9.103, 8.836, 6.271], [3.271, 1.592, 14.006], [0.249, 1.691, 9.236], [10.342, 3.314, 7.17], [7.627, 3.561, 12.517], [7.163, 4.723, 11.518], [9.23, 7.217, 6.086], [3.007, 2.328, 11.096], [6.984, 9.541, 12.575], [4.509, 5.389, 9.942], [9.684, 4.083, 9.478], [0.063, 2.931, 10.267], [4.172, 0.146, 9.128], [3.002, 8.58, 10.67], [8.13, 5.972, 11.503], [0.604, 7.809, 12.229], [1.726, 9.599, 10.638], [0.339, 9.117, 11.287], [7.96, 9.428, 8.366], [1.605, 3.136, 10.786], [8.541, 0.596, 10.267], [6.523, 4.466, 5.874], [3.907, 4.44, 5.737], [3.986, 0.092, 5.983], [8.295, 9.525, 9.924], [1.427, 7.761, 5.908], [8.323, 10.082, 6.939], [5.674, 5.225, 12.301], [2.944, 5.631, 12.27], [5.176, 6.732, 5.975], [1.083, 5.178, 8.561], [6.45, 5.825, 8.092], [5.37, 0.556, 8.122], [6.793, 6.127, 19.158], [2.194, 7.233, 14.377], [6.853, 4.934, 21.628], [1.365, 8.646, 19.275], [1.176, 0.842, 15.681], [8.694, 6.306, 19.847], [6.854, 8.714, 23.007], [-0.141, 7.468, 21.425], [3.354, 4.939, 21.637], [5.104, 6.05, 21.911], [3.352, 8.717, 23.012], [0.371, 1.1, 17.549], [5.104, 0.806, 21.919], [-0.146, 4.938, 21.637], [8.603, 2.168, 23.399], [1.436, 3.549, 19.515], [1.603, 2.173, 23.407], [3.353, 3.469, 23.031], [5.104, 2.17, 23.397], [-0.627, 7.955, 19.399], [6.25, 9.526, 18.528], [9.999, 3.823, 17.867], [1.604, 9.866, 23.444], [1.604, 4.618, 23.45], [4.922, 7.235, 15.112], [3.055, 4.277, 17.647], [8.6, 4.614, 23.449], [-0.144, 10.192, 21.627], [3.346, 2.22, 21.444], [3.855, 9.473, 18.578], [1.602, 7.423, 23.39], [4.693, 2.125, 14.594], [6.852, 2.216, 21.442], [7.943, 3.07, 15.4], [5.107, 4.324, 15.971], [5.523, 7.751, 18.961], [7.303, 6.471, 17.324], [0.787, 7.487, 16.03], [1.475, 0.912, 19.85], [3.342, 7.468, 21.426], [-0.03, 2.184, 19.17], [-0.144, 8.716, 23.012], [5.106, 9.862, 23.439], [1.604, 0.812, 21.924], [6.854, 10.188, 21.62], [2.816, 7.004, 17.385], [1.354, 9.404, 16.488], [3.352, 10.193, 21.627], [6.736, 2.232, 19.207], [-0.146, 3.469, 23.031], [2.096, 10.312, 18.309], [8.605, 7.418, 23.379], [3.37, 4.025, 19.694], [8.604, 6.049, 21.911], [1.603, 6.056, 21.916], [3.387, 7.571, 19.181], [4.758, 2.884, 18.976], [5.107, 4.615, 23.45], [2.988, 1.286, 17.068], [4.799, 5.627, 19.804], [5.102, 7.421, 23.377], [-0.145, 2.22, 21.444], [6.854, 3.467, 23.027], [1.985, 5.982, 19.741], [8.601, 1.482, 19.629], [8.602, 9.859, 23.437], [1.198, 5.402, 16.025], [4.492, 2.602, 16.906], [8.605, 0.806, 21.92], [6.633, 9.384, 16.622], [6.852, 7.462, 21.423], [1.101, 5.069, 18.014], [9.793, 2.371, 11.626], [-0.067, 6.83, 17.828], [7.707, 8.467, 13.547], [2.038, 2.475, 14.648], [3.502, 5.749, 15.845], [3.925, 8.782, 14.04], [9.612, 7.677, 15.19], [6.995, 7.563, 15.497], [7.797, 0.694, 15.428], [5.674, 0.573, 19.75], [2.876, 10.586, 14.553], [6.407, 3.902, 14.24], [8.282, 4.61, 16.779], [-0.332, 3.44, 13.953], [7.825, 5.628, 14.688], [7.163, 4.17, 18.639], [6.263, 1.644, 17.318], [8.246, 9.005, 19.037], [9.095, 6.748, 13.213]]}, "run_times": ["melt and quench of 2 cells with the learned potential PET-MAD, 64 runs (163 atoms): 2,035 to 5,457 s each on 4 vCPUs (AMD EPYC, Intel Xeon).", "r²SCAN relaxation, 127 runs (163 atoms): 138 to 1,285 s each on 16 vCPUs (AMD EPYC, Intel Xeon).", "HSE06 single point, 4 runs (163 atoms): 678 to 1,212 s each on 16 vCPUs (Intel Xeon)."]}